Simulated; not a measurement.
{"formula": "KMn2O4", "space_group": "P-1", "property": "band gap and magnetic moments under pressure", "method": {"name": "r²SCAN+U (U = 1.7 eV on Mn), from cells of slightly less and more volume with the shape and atoms relaxed, at 0 K", "program": "dft", "known_error": "In our tests of r²SCAN on nine mostly stiff crystals without moments, the gap's dE/d ln V was on average 1.0 eV from the measured one and its dE/dP 7 meV per GPa, though a soft crystal's error per GPa can be many times that, and those tests say nothing of a magnet's slopes."}, "notes": ["The remaining notes are on the crystal's structure and ground state.", "In our tests on oxides, the gap in r²SCAN with a U missed measured ones by 0.5 eV on average, and was about as often too wide as too narrow.", "r²SCAN+U can choose the wrong magnetic order, or give one to a crystal that really has none."], "caution": "Some of these results are doubtful; see the notes after them.", "values": {"gap_slope_with_pressure_meV_per_GPa": -11.2, "gap_slope_with_log_volume_eV": 0.88, "least_direct_gap_slope_with_log_volume_eV": 0.55, "log_moment_slope_with_log_volume": 0.22, "hydrostatic_bulk_modulus_GPa": 78.8}, "structure": {"cell": {"a": 2.98, "b": 5.064, "c": 6.5, "alpha": 104.96, "beta": 91.25, "gamma": 93.48}, "sites": [["K", "1a", 0, 0, 0], ["Mn", "1f", 0.5, 0, 0.5], ["Mn", "1g", 0, 0.5, 0.5], ["O", "2i", 0.0251, 0.2081, 0.6545], ["O", "2i", 0.4653, 0.7408, 0.6638]], "relaxed_in": "r²SCAN+U (U = 1.7 eV on Mn)", "starting_structure": "a calculated one from the Materials Project"}, "ground_state": {"method": "r²SCAN+U", "program": "dft", "energy_above_hull_meV_per_atom": 33, "band_gap_eV": 0.86, "magnetic_order": "antiferromagnetic"}, "notes_on_the_results": {"notes": ["With 2% less and more volume (steps of 0.02 in ln V), and the shape and atoms relaxed, in the same magnetic order, the pressure changes by +1.65 and −1.50 GPa, which is a bulk modulus of 78.8 GPa. Each 1% of volume changes a by 0.24%, b by 0.21% and c by 0.53%, and the angles too.", "The r²SCAN+U gap changes by −19 meV when squeezed and by +16 meV when stretched, so dE/d ln V is 0.88 eV and dE/dP is −11.2 meV per GPa.", "The least direct gap changes by −12 meV when squeezed and by +9 meV when stretched, so its dE/d ln V is 0.55 eV and its dE/dP is −6.9 meV per GPa.", "The integral of the spin density's size, which is 1.06 μB per atom, changes by −0.45% when squeezed and by +0.44% when stretched, so d ln m/d ln V is 0.22.", "A slope of under 1 eV in the volume is within the method's error, so even its sign is unsure.", "The remaining notes are on the crystal's structure and ground state.", "The crystal lies 33 meV per atom above another structure of this formula, one built by analogy with a form of NaFe₂O₄, in space group Pmmn."]}, "run_times": {"this_property": ["r²SCAN+U relaxation in a fixed cell, 11 runs (14 atoms, 210 k-points, spin-polarised): from 21 s (1 step) to 49 s (4 steps) on 16 vCPUs (Intel Xeon), summing to 6.8 min.", "r²SCAN+U single point with band energies, 3 runs (14 atoms, 210 k-points, spin-polarised): from 27 s (bands at 98 k-points) to 46 s (bands at 108 k-points) on 16 vCPUs (Intel Xeon), summing to 1.7 min.", "Together these used 2.3 vCPU-hours."]}}